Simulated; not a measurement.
{"formula": "MnScO3", "space_group": "P2_1/c", "property": "magnetic ground state among collinear orders", "method": {"name": "r²SCAN+U (U = 1.7 eV on Mn)", "program": "dft", "known_error": "On oxides and halides with a U in our tests, it told rightly whether a magnet has a net moment or is an antiferromagnet in 158 of 184, missed measured ordered moments by 0.3 μB on average, and gave an order to 10 of 11 that really have none. Its competing phases and elements may have used one too. Put on one zero, their energies agreed within 0.13 meV per atom in nine of ten, but about one magnetic run in fifty ended in another state."}, "notes": ["The moments are spins alone, and a site's is that within a sphere whose radius is about 0.4 of its atom's shortest bond.", "A label such as Mn1 counts that element's sites, in the structure's order.", "A real form can lie above another if it is made at high pressure or temperature. DFT can also misrank two forms, as r²SCAN puts rutile above anatase, and hcp Co above bcc.", "In our tests on oxides, the gap in r²SCAN with a U missed measured ones by 0.5 eV on average, and was about as often too wide as too narrow."], "caution": "Some of these results are doubtful; see the notes after them.", "values": {"magnetic_order": "ferromagnetic", "kind_of_order_is_decided_in_this_method": false, "net_moment_μB_per_formula_unit": 4.0, "magnetisation_T": 0.88, "site_moments_μB": {"Mn1": 3.33, "Mn2": 3.34, "O2": 0.04}, "list_of_orders": [{"order": "parallel spins", "energy_meV_per_magnetic_atom": 0}, {"order": "spins opposed in none of the Mn1–Mn2 pairs at 3.69 Å, half at 3.89 Å and none of the Mn1–Mn1 pairs at 5.06 Å", "energy_meV_per_magnetic_atom": 1.4}, {"order": "spins opposed in half of the Mn1–Mn2 pairs at 3.69 Å, half at 3.89 Å and all of the Mn1–Mn1 pairs at 5.06 Å", "energy_meV_per_magnetic_atom": 2.8}, {"order": "spins opposed in all of the Mn1–Mn2 pairs at 3.69 Å, none at 3.89 Å and none of the Mn1–Mn1 pairs at 5.06 Å", "energy_meV_per_magnetic_atom": 11.3}]}, "structure": {"cell": {"a": 5.058, "b": 5.372, "c": 8.958, "beta": 120.02}, "sites": [["Mn", "2a", 0, 0, 0], ["Mn", "2d", 0.5, 0, 0.5], ["Sc", "4e", 0.205, 0.0726, 0.73], ["O", "4e", 0.1299, 0.1879, 0.4485], ["O", "4e", 0.197, 0.6804, 0.4016], ["O", "4e", 0.4239, 0.0758, 0.2732]], "relaxed_in": "r²SCAN+U (U = 1.7 eV on Mn)", "starting_structure": "a calculated one from the Materials Project"}, "measured": ["The measured magnetic order is antiferromagnetic, down to 2 K, by heat capacity and magnetisation (Yu et al., arXiv:1403.4807, 2014).", "A real order can be non-collinear, or repeat over a longer distance than any of the few arrangements that are calculated."], "ground_state": {"method": "r²SCAN+U", "program": "dft", "energy_above_hull_meV_per_atom": 51}, "notes_on_the_results": {"notes": ["By their coarse meshes of k-points, the list's energies can be several meV off.", "The crystal lies 51 meV per atom above another structure of this formula, one from the Materials Project in space group P6_3cm.", "The magnetic order is undecided, since the lowest states are too close to rank with confidence. One of them has opposed spins and no net moment, and the values are for another. The pairs that O bridges at over 140° are Mn–O–Mn at 3.69 Å (142°).", "This is the lowest state found from 21 collinear starts. The list's distances and energies, per Mn, are from rougher runs with fewer k-points, on the structure relaxed from parallel spins. With the two compared states relaxed and with the full k-points, the best other state lies 0.5 meV per Mn higher. The gap depends on the order: in r²SCAN+U and on the same k-points, another state, with opposed spins and no net moment, has a gap that is 0.35 eV wider. The list leaves out further states, from +3.1 up.", "The electrons with a U may settle in several states, and this is the lowest that a search found in this cell."]}}